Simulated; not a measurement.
{"formula": "YInTe2", "space_group": "R-3m", "property": "plasma frequency and Fermi velocity", "method": {"name": "r²SCAN+rVV10", "program": "The DFT code and BoltzTraP2 26.3.1", "known_error": "In our tests on 28 metals, its plasma frequencies missed the measured ones by 13% in the median and were mostly too high, most of all in the magnets Fe and FeSn, at 1.7 and 2.6 times the measured."}, "caution": "Some of these results are doubtful; see the notes after them.", "structure": {"cell": {"a": 4.377, "c": 24.05}, "sites": [["Y", "3a", 0, 0, 0], ["In", "3b", 0, 0, 0.5], ["Te", "6c", 0, 0, 0.2595]], "relaxed_in": "r²SCAN+rVV10", "starting_structure": "a calculated one, made by putting other elements into a structure from the Materials Project or the Crystallography Open Database and relaxing it with the learned potential PET-OMat"}, "values": {"plasma_frequency_eV": null, "rms_fermi_velocity_1e5_m_per_s": null, "resistivity_times_mean_free_path_1e-16_ohm_m2": null}, "ground_state": {"method": "r²SCAN+rVV10", "program": "dft", "energy_above_hull_meV_per_atom": 19, "magnetic_order": "none"}, "notes_on_the_results": {"notes": ["BoltzTraP2 interpolated the bands from 1248 irreducible k-points. The sums over the Fermi surface are at 300 K, without spin–orbit coupling. The plasma frequency is Drude's, unscreened. All electrons are taken to have one mean free path λ, which isn't calculated. Correlations that make electrons heavier are left out. The figures below failed a check, so they are only a guide, and aren't given as values.", "The plasma frequency is 0.25 eV in the ab plane and 0.26 along c, with a root mean square of 0.25. The root-mean-square velocity is 2.72 × 10⁵ m/s. On their own k-mesh, these sums have 0.011 states per eV and atom at the Fermi level.", "The resistivity times λ is 2300 × 10⁻¹⁶ Ω m² in the ab plane and 3000 along c, with a harmonic mean of 2500. A product of over 999 isn't given as a value, since it is only rough, and the k-mesh's noise can make it far too low.", "With under 0.02 states per eV and atom at the Fermi level the sums are unsure, since the k-meshes may miss or misjudge such small pockets of carriers. The valence and conduction bands overlap by next to nothing, if at all, so the number of carriers depends strongly on the temperature.", "The remaining notes are on the crystal's structure and ground state.", "The ground state's bands, in r²SCAN+rVV10, touch or overlap only slightly, and that functional can close a real gap."]}, "run_times": {"this_property": ["r²SCAN+rVV10 single point with band energies, 2 runs (4 atoms, 196 k-points): 7 s (bands at 66 k-points) and 11 s (bands at 169 k-points) on 4 vCPUs (AMD EPYC).", "r²SCAN+rVV10 single point with band energies, 5 runs (4 atoms, 196 k-points): from 6 s (bands at 320 k-points) to 13 s (bands at 1,248 k-points) on 16 vCPUs (AMD EPYC), summing to 42 s.", "BoltzTraP2, band interpolation and Boltzmann transport, 4 runs (4 atoms, 2 bands): from 3 s (66 irreducible k-points) to 7 s (1,248 irreducible k-points) on 4 vCPUs (AMD EPYC), summing to 17 s.", "Together these used 14 vCPU-minutes."]}}